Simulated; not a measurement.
{"formula": "BaCrPdAs2", "space_group": "I-4m2", "property": "plasma frequency and Fermi velocity", "method": {"name": "r²SCAN", "program": "The DFT code and BoltzTraP2 26.3.1", "known_error": "In our tests on 28 metals, its plasma frequencies missed the measured ones by 13% in the median and were mostly too high, most of all in the magnets Fe and FeSn, at 1.7 and 2.6 times the measured."}, "notes": ["BoltzTraP2 interpolated the bands from 234 irreducible k-points. The sums over the Fermi surface are at 300 K, without spin–orbit coupling. The plasma frequency is Drude's, unscreened. All electrons are taken to have one mean free path λ, which isn't calculated. Correlations that make electrons heavier are left out.", "These are the figures of the magnetic order that is given, and can change much with that order.", "The remaining notes are on the crystal's structure and ground state.", "r²SCAN can give a metal moments that are too large, or that the real one lacks, and can choose the wrong order."], "caution": "The crystal's structure or ground state is in some doubt; see the notes after the results.", "structure": {"cell": {"a": 4.174, "c": 12.932}, "sites": [["Ba", "2a", 0, 0, 0], ["Cr", "2c", 0, 0.5, 0.25], ["Pd", "2d", 0, 0.5, 0.75], ["As", "4e", 0, 0, 0.3582]], "relaxed_in": "r²SCAN", "starting_structure": "a calculated one, made by putting other elements into a structure from the Materials Project or the Crystallography Open Database and relaxing it with the learned potential PET-OMat"}, "values": {"plasma_frequency_eV": 2.46, "rms_fermi_velocity_1e5_m_per_s": 2.94, "resistivity_times_mean_free_path_1e-16_ohm_m2": 26.2, "lowest_plasma_frequency_eV": 0.55, "highest_plasma_frequency_eV": 2.98, "resistivity_times_mean_free_path_along_best_axis_1e-16_ohm_m2": 17.8, "resistivity_times_mean_free_path_along_worst_axis_1e-16_ohm_m2": 491}, "ground_state": {"method": "r²SCAN", "program": "dft", "energy_above_hull_meV_per_atom": 0, "magnetic_order": "antiferromagnetic"}, "notes_on_the_results": {"notes": ["The plasma frequency is 2.98 eV in the ab plane and 0.55 along c, with a root mean square of 2.46. On their own k-mesh, these sums have 0.60 states per eV and atom at the Fermi level.", "The resistivity times λ is 17.8 × 10⁻¹⁶ Ω m² in the ab plane and 491 along c, with a harmonic mean of 26.2.", "The remaining notes are on the crystal's structure and ground state.", "Against the structure on which the magnetic orders were first compared, the lowest one's relaxation strains the crystal by up to 2.7%."]}, "run_times": {"this_property": ["r²SCAN single point with band energies, 5 runs (10 atoms, 392 k-points, spin-polarised): from 22 s (bands at 45 k-points) to 66 s (bands at 320 k-points) on 16 vCPUs (AMD EPYC), summing to 3.8 min.", "BoltzTraP2, band interpolation and Boltzmann transport, 3 runs (10 atoms, 14 bands): from 4 s (105 irreducible k-points) to 5 s (234 irreducible k-points) on 4 vCPUs (Intel Xeon), summing to 14 s.", "Together these used 62 vCPU-minutes."]}}